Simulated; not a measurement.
{"subject": "Diffusion of one In adatom at a close-packed step of Rh(100)", "series": ["Adatoms at a close-packed step of Rh(100), in which the adatom changes", "In adatoms at a close-packed step of metals' fcc (100) faces, in which the substrate's metal changes"], "substrate": "The cell has Rh₈₀ and one adatom, in 10.69 × 12.25 Å at 84°, and is 23.4 Å high. It was cut from the fcc crystal (a = 3.780 Å in PBEsol), with close-packed rows along x, and its lowest 40 atoms are held. The slab is the vicinal (9 1 1) face, whose straight steps have no kinks and lie only four or five rows apart. The clean slab was relaxed in each semilocal method, also from one random shake, which found nothing lower by over 0.02 eV. No other reconstruction was tried, whatever the real face does.", "method": {"PBEsol": "Plane-wave PAW in the DFT code, with a cutoff of 420 eV (the middle of a smooth one), 3 × 3 k-points centred on Γ, Gaussian smearing of 0.15 eV extrapolated to zero, and a dipole correction. Sites and saddles were run without spin, unless a test of each found a lower magnetic state. Each site and saddle is converged to 0.03 eV/Å on DFT's own forces, and each saddle's DFT curvature along its path is negative or nearly zero, unless a doubt says otherwise. Forces had an SCF tolerance of 1e-6 eV an atom, which is looser than the default. Each energy had the default, and the program's search for lower electronic states. In a magnetic slab that search keeps the order of the slab's moments.", "r²SCAN+rVV10": "Converged in the same way at its own lattice constant (+0.2%), with a cutoff of 450 eV. Its points began at PBEsol's, and it had no search of its own for other sites or paths.", "RPBE": "Converged in the same way at its own lattice constant (+1.9%), with a cutoff of 420 eV. Its points began at PBEsol's, and it had no search of its own for other sites or paths.", "search": "The learned potential PET-MAD-S v1.6.0 and then PET-OMAD-S v1.0.0, corrected to this case's 30 PBEsol points, proposed the structures. From 23 unlike places it found 4 sites and traced 6 paths between sites, and 1 exchange with one surface atom, of which DFT followed the lowest if it came within about 0.6 eV of the hops. Every energy here is DFT's, but which sites a saddle joins, and the stability of each point in other directions, rest on that corrected potential. An exchange that DFT didn't follow can still end far below the adatom's lowest site.", "left_out": "The energies have no zero-point or thermal part, and no spin–orbit coupling. The cell is neutral, and the surface has no defects but those named."}, "known_errors": ["Against 5 measured barriers along steps, r²SCAN+rVV10's median error is 35% (0.27 eV), and against 10 measured Ehrlich–Schwoebel barriers it is 0.15 eV (120% of their mean size), with 0.68 eV the worst. PBEsol's are 39% and 136%, and RPBE's 30% and 98%. Always guessing the median measured value would err by 18% and 0.05 eV (44%), so both miss our marks. It was noticed afterwards that one measured descent probably counts from a trap at the step's brink. Counted so, r²SCAN+rVV10's median error falls to 0.10 eV (85%), which still misses. Real steps have kinks, at which descent can be easier. On flat faces, mostly of metals, r²SCAN+rVV10's barriers have a median error of 26% against 87 measurements, which misses our mark of 20%.", "Against 26 measured adsorption energies of metal atoms, nearly all on metals, r²SCAN+rVV10's median error is 26% (0.53 eV; always guessing the measured median gives 15%), and it binds too strongly in 21. That misses our mark of 10%.", "A harder search from other starts, begun on another potential, was made for 7 random cases of this sort (1 slower one had not ended, and may do worse). It changed none of 27 barriers by over 0.03 eV, and 1 more had a value in only one of the searches. Rearranged structures are only met by chance, and it met one over 0.1 eV below the usual search's lowest in none of those cases.", "In 4 random cases at steps, one more layer with a finer k-mesh and more vacuum changed barriers by a mean of 0.02 eV (4% of their mean size) and at most 0.05 eV, and adsorption energies by a mean of 0.01 eV (1% or less of their mean size) and at most 0.01 eV. It changed one case's Ehrlich–Schwoebel barriers by more, from +0.09 to -0.06 eV by a hop, and from -0.07 to -0.16 by exchange. Wider terraces weren't tried. "], "meanings": "An adsorption energy is from the clean slab and the free atom, and is negative where the atom binds. The terrace's hop runs along the step, between the first and second rows behind the edge's own. A barrier for descending counts from the lowest site at the brink, or from the terrace's if the brink has none. An Ehrlich–Schwoebel barrier is the descent's saddle less that of the terrace's hop. In an exchange the adatom takes the place of an atom of the edge, and pushes it out to the step's foot. Exchange on the terrace and along the foot isn't covered, though on some (100) faces it is the terrace's easier move.", "doubts": ["Some of these results are doubtful; see the notes after them."], "energies_eV": {"barrier for hopping on the terrace": {"PBEsol": 0.562, "r²SCAN+rVV10": 0.56, "RPBE": 0.403}, "barrier for hopping along the step's foot": {"PBEsol": 0.398, "r²SCAN+rVV10": 0.41, "RPBE": 0.317}, "barrier for descending by a hop": {"PBEsol": 0.804, "r²SCAN+rVV10": 0.816, "RPBE": 0.58}, "Ehrlich–Schwoebel barrier, by a hop": {"PBEsol": 0.315, "r²SCAN+rVV10": 0.35, "RPBE": 0.242}, "energy at the step's foot, from the terrace": {"PBEsol": -0.423, "r²SCAN+rVV10": -0.446, "RPBE": -0.32}, "adsorption energy at the step's foot": {"PBEsol": -4.693, "r²SCAN+rVV10": -4.751, "RPBE": -3.629}}, "agreement_between_methods": ["The barrier for hopping along the step's foot spans 0.093 eV among these 3 methods, or 25% of their mean size.", "The adsorption energy at the step's foot spans 1.122 eV among these 3 methods, or 26% of their mean size.", "They agree on the sign of each energy that more than one of them gives."], "rates_per_second": {"about": "At 25, 100, 250 and 400 °C, for crossing one copy of that saddle from the site that its barrier counts from, by transition-state theory with no tunnelling or recrossing. Every method takes PBEsol's prefactors, which treat the adatom alone, on a held slab, as a quantum harmonic oscillator. The prefactors haven't been checked against measurements, and an error of 0.1 eV in a barrier changes a rate 49-fold at 25 °C and 5.6-fold at 400 °C.", "hopping on the terrace": {"prefactor": "3.4e12, 3.4e12, 3.4e12, 3.4e12 (from vibrations of 2.7, 2.7 and 3.9 THz at the site, and 2.1 and 3.8 THz across the saddle)", "PBEsol": "1.1e3, 8.7e4, 1.3e7, 2.1e8", "r²SCAN+rVV10": "1.2e3, 9.3e4, 1.4e7, 2.2e8", "RPBE": "5.3e5, 1.2e7, 4.4e8, 3.3e9", "fastest_over_slowest": "4.9e2, 1.4e2, 34, 16"}, "hopping along the step's foot": {"prefactor": "2.7e12, 2.6e12, 2.6e12, 2.6e12 (from vibrations of 2.3, 3.4 and 3.8 THz at the site, and 2.7 and 4.1 THz across the saddle)", "PBEsol": "5.0e5, 1.1e7, 3.9e8, 2.8e9", "r²SCAN+rVV10": "3.1e5, 7.7e6, 3.0e8, 2.2e9", "RPBE": "1.2e7, 1.4e8, 2.3e9, 1.1e10", "fastest_over_slowest": "37, 18, 7.9, 5"}, "descending by a hop": {"prefactor": "3.5e12, 3.5e12, 3.5e12, 3.5e12 (from vibrations of 2.6, 2.6 and 3.9 THz at the site, and 2.0 and 3.8 THz across the saddle)", "PBEsol": "9.1e-2, 4.9e1, 6.3e4, 3.3e6", "r²SCAN+rVV10": "5.7e-2, 3.4e1, 4.8e4, 2.7e6", "RPBE": "5.5e2, 5.2e4, 9.1e6, 1.6e8", "fastest_over_slowest": "9.8e3, 1.5e3, 1.9e2, 58"}}, "sites_and_saddles_in_PBEsol": {"terrace site": {"nearest_neighbours_A": "2 Rh at 2.69, 2 Rh at 2.70", "distance_beyond_the_edge's_row_A": -3.95, "height_over_the_edge's_row_A": 1.97, "most_displaced_atom_of_the_slab": "Rh, by 0.05 Å", "adatom's_Bader_charge_e": 0.46, "adatom's_Hirshfeld_moment_muB": 0.0, "change_in_the_work_function_eV": -0.29, "atoms_around_the_adatom_A": "In 0.00 0.00 0.00; Rh -1.37 -1.07 -2.06; Rh 1.36 -1.07 -2.06; Rh 1.36 1.63 -1.66; Rh -1.37 1.63 -1.66; Rh 0.00 0.53 -3.65"}, "saddle on the terrace": {"energy_over_the_terrace_site_eV": 0.562, "nearest_neighbours_A": "1 Rh at 2.62, 1 Rh at 2.63", "distance_beyond_the_edge's_row_A": -3.94, "height_over_the_edge's_row_A": 2.3, "most_displaced_atom_of_the_slab": "Rh, by 0.04 Å", "adatom's_Bader_charge_e": 0.46, "adatom's_Hirshfeld_moment_muB": 0.0, "change_in_the_work_function_eV": -0.35, "adatom's_rough_share_of_the_motion_along_the_path": 0.99, "atoms_around_the_adatom_A": "In 0.00 0.00 0.00; Rh 0.00 -1.02 -2.42; Rh 0.00 1.68 -2.02; Rh -2.67 -0.99 -2.40; Rh 2.67 -0.99 -2.40; Rh 2.67 1.64 -2.01; Rh -2.67 1.64 -2.01"}, "site at the brink": {"energy_over_the_terrace_site_eV": 0.074, "nearest_neighbours_A": "2 Rh at 2.69, 2 Rh at 2.71", "distance_beyond_the_edge's_row_A": -1.29, "height_over_the_edge's_row_A": 1.94, "most_displaced_atom_of_the_slab": "Rh, by 0.05 Å", "adatom's_Bader_charge_e": 0.45, "adatom's_Hirshfeld_moment_muB": 0.0, "change_in_the_work_function_eV": -0.28, "atoms_around_the_adatom_A": "In 0.00 0.00 0.00; Rh 1.37 -1.06 -2.06; Rh -1.37 -1.06 -2.06; Rh -1.36 1.61 -1.70; Rh 1.36 1.61 -1.70; Rh 0.00 0.55 -3.66"}, "saddle of the descent by a hop": {"energy_over_the_terrace_site_eV": 0.878, "nearest_neighbours_A": "2 Rh at 2.63", "distance_beyond_the_edge's_row_A": 1.07, "height_over_the_edge's_row_A": 2.0, "most_displaced_atom_of_the_slab": "Rh, by 0.03 Å", "adatom's_Bader_charge_e": 0.46, "adatom's_Hirshfeld_moment_muB": 0.0, "change_in_the_work_function_eV": -0.41, "adatom's_rough_share_of_the_motion_along_the_path": 1.0, "atoms_around_the_adatom_A": "In 0.00 0.00 0.00; Rh -1.36 -0.74 -2.13; Rh 1.36 -0.74 -2.13; Rh 0.00 0.91 -3.60; Rh 1.34 -3.36 -2.50; Rh -1.34 -3.36 -2.50"}, "site at the step's foot": {"energy_over_the_terrace_site_eV": -0.423, "nearest_neighbours_A": "1 Rh at 2.73, 2 Rh at 2.74, 2 Rh at 2.75", "distance_beyond_the_edge's_row_A": 2.74, "height_over_the_edge's_row_A": 0.21, "most_displaced_atom_of_the_slab": "Rh, by 0.05 Å", "adatom's_Bader_charge_e": 0.5, "adatom's_Hirshfeld_moment_muB": 0.0, "change_in_the_work_function_eV": -0.16, "atoms_around_the_adatom_A": "In 0.00 0.00 0.00; Rh 0.00 -2.67 -0.59; Rh 1.37 -1.04 -2.14; Rh -1.37 -1.04 -2.14; Rh 1.36 1.61 -1.76; Rh -1.36 1.61 -1.76; Rh 0.00 0.57 -3.79; Rh 2.69 -2.68 -0.62; Rh -2.69 -2.68 -0.62"}, "saddle along the step's foot": {"energy_over_the_terrace_site_eV": -0.025, "nearest_neighbours_A": "1 Rh at 2.61, 1 Rh at 2.71, 2 Rh at 2.88", "distance_beyond_the_edge's_row_A": 2.54, "height_over_the_edge's_row_A": 0.49, "most_displaced_atom_of_the_slab": "Rh, by 0.13 Å", "adatom's_Bader_charge_e": 0.49, "adatom's_Hirshfeld_moment_muB": 0.0, "change_in_the_work_function_eV": -0.17, "adatom's_rough_share_of_the_motion_along_the_path": 0.99, "atoms_around_the_adatom_A": "In 0.00 0.00 0.00; Rh 0.00 -0.82 -2.48; Rh 0.00 1.84 -1.99; Rh 1.34 -2.40 -0.85; Rh -1.34 -2.40 -0.85; Rh 2.68 -0.77 -2.35; Rh -2.69 -0.77 -2.35; Rh 2.67 1.84 -2.03; Rh -2.68 1.84 -2.03"}}, "clean_surface": {"work_function_eV": {"PBEsol": 5.1, "r²SCAN+rVV10": 5.05, "RPBE": 4.79}, "largest_Hirshfeld_moment_of_an_atom_muB": {"PBEsol": 0.0, "r²SCAN+rVV10": 0.63, "RPBE": 0.0}}, "free_atom": {"moment_muB": {"PBEsol": 1.0, "r²SCAN+rVV10": 1.0, "RPBE": 1.0}}, "notes_on_the_results": {"doubts": ["For the terrace site, saddle on the terrace, site at the brink, saddle of the descent by a hop, site at the step's foot, saddle along the step's foot and clean slab, the program warned in r²SCAN+rVV10 that it couldn't confirm the electronic state as the lowest.", "The clean slab is magnetic in r²SCAN+rVV10 (up to 0.63 μB on an atom), but not in PBEsol and RPBE. That magnetism may be an error of the functional, which its values then carry."]}, "run_times": ["r²SCAN+rVV10 relaxation of a bulk metal in the DFT code (1 atoms): 9 s on 8 vCPUs (AMD EPYC).", "r²SCAN+rVV10 relaxation of a clean slab (80 atoms): 2,379 s on 16 vCPUs (AMD EPYC).", "PBEsol relaxation of a bulk metal in the DFT code (1 atoms): 8 s on 8 vCPUs (AMD EPYC).", "PBEsol relaxation of a clean slab, 2 runs (80 atoms): 96 to 329 s each on 16 vCPUs (AMD EPYC).", "search for sites and paths on the learned potential PET-MAD-S v1.6.0 (81 atoms): 318 s on 8 vCPUs (AMD EPYC).", "PBEsol single points that steer the search in the DFT code, 4 runs (81 atoms): 14 to 18 s each on one H100.", "search for sites and paths on the learned potential PET-OMAD-S v1.0.0, corrected to the DFT points so far, 2 runs (81 atoms): 211 to 238 s each on 8 vCPUs (Intel Xeon).", "PBEsol points that settle a minimum, and its search for lower states, in the DFT code, 3 runs (81 atoms): 29 to 48 s each on one H100.", "PBEsol points that settle a saddle, and its search for lower states, in the DFT code, 3 runs (81 atoms): 31 to 86 s each on one H100.", "PBEsol single point of a clean slab, with the search for lower states, in the DFT code (80 atoms): 294 s on 16 vCPUs (AMD EPYC).", "PBEsol states of a free atom in the DFT code (1 atoms): 49 s on 8 vCPUs (AMD EPYC).", "PBEsol single points for the adatom's vibrations in the DFT code, 6 runs (81 atoms): 21 to 29 s each on one H100.", "r²SCAN+rVV10 single point of a clean slab, with the search for lower states, in the DFT code (80 atoms): 3,438 s on 16 vCPUs (AMD EPYC).", "r²SCAN+rVV10 states of a free atom in the DFT code (1 atoms): 169 s on 8 vCPUs (AMD EPYC).", "r²SCAN+rVV10 points that settle a minimum, and its search for lower states, in the DFT code, 3 runs (81 atoms): 81 to 147 s each on one H100.", "r²SCAN+rVV10 points that settle a saddle, and its search for lower states, in the DFT code, 3 runs (81 atoms): 140 to 330 s each on one H100.", "RPBE relaxation of a bulk metal in the DFT code (1 atoms): 8 s on 8 vCPUs (AMD EPYC).", "RPBE relaxation of a clean slab, 2 runs (80 atoms): 199 to 441 s each on 16 vCPUs (AMD EPYC).", "RPBE single point of a clean slab, with the search for lower states, in the DFT code (80 atoms): 369 s on 16 vCPUs (AMD EPYC).", "RPBE states of a free atom in the DFT code (1 atoms): 86 s on 8 vCPUs (AMD EPYC).", "RPBE points that settle a minimum, and its search for lower states, in the DFT code, 3 runs (81 atoms): 31 to 36 s each on one H100.", "RPBE points that settle a saddle, and its search for lower states, in the DFT code, 3 runs (81 atoms): 35 to 37 s each on one H100."]}